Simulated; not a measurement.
{"formula": "Sr6PtAu2", "space_group": "P2_1/c", "property": "orbital make-up of the electronic states", "method": {"name": "r²SCAN, with Löwdin's projections of the states", "program": "our DFT code", "known_error": "In our tests on 61 crystals, our DFT code and VASP agreed within 0.05 eV on a centre and 1 point on a share nine times in ten, but another choice of orbitals often changes a share by 10 to 60% of itself, and typically moves a centre by 0.1 eV, or by 0.3 for an early metal's d and 0.7 for a metal's p."}, "notes": ["Our DFT code projects the states on free atoms' orbitals, made orthogonal by Löwdin's method, and our own script averages over energy, so counts and shares are approximate.", "A shell's centre is the mean energy of the middle 80% of its filled states, over all its element's atoms, and its marks are the means around their 10% and 90% points. Its count includes its share of the bonds, so a formally empty shell has one too.", "Energies are from the Fermi level, and states are counted down to −12 eV. A shell may have gaps between its marks, so its centre is a mean and needn't be a level. Weight in a distant band can pull a mark far out, and the centre too.", "Densities of states are of both spins, and are converged to about 5%, except beside narrow peaks and in dips. Those at the Fermi level are averaged over about 0.1 eV, so beside a steep edge they take in its tail.", "The rest of the states lies in shells that aren't named, such as most elements' outer s, or in no orbital, as between the atoms. Most metals' empty p shells aren't projected on, so their neighbours' counts and shares take in part of that weight.", "The empty d shell of Sr is projected on for the shares, and not for the counts.", "The d shell of Sr is wide enough to take in part of the neighbours' states, so its weight at the Fermi level can be too high.", "These states are calculated without spin–orbit coupling, which would split Au 5d and Pt 5d."], "structure": {"cell": {"a": 7.493, "b": 8.141, "c": 13.049, "beta": 121.18}, "sites": [["Sr", "4e", 0.0803, 0.0544, 0.2428], ["Sr", "4e", 0.2489, 0.6861, 0.0794], ["Sr", "4e", 0.3858, 0.1776, 0.0647], ["Pt", "2a", 0, 0, 0], ["Au", "4e", 0.3165, 0.1104, 0.7658]], "relaxed_in": "r²SCAN", "starting_structure": "a calculated one from the Alexandria database"}, "values": {"filled_shells": {"Pt 5d": {"electrons_per_atom": 9.6, "centre_eV": -3.11, "lower_mark_eV": -3.2, "upper_mark_eV": -3.0}, "Au 5d": {"electrons_per_atom": 9.9, "centre_eV": -4.62, "lower_mark_eV": -4.7, "upper_mark_eV": -4.5}}, "states_at_the_fermi_level_per_eV_per_atom": 0.59, "mean_states_per_eV_per_atom_in_ranges_from_the_fermi_level": {"−1.5 to 0 eV": 0.49, "−0.3 to 0 eV": 0.48, "0 to 0.3 eV": 0.73, "0 to 1.5 eV": 0.97}, "shares_at_the_fermi_level_percent": {"Sr 4d": 63, "Pt 5d": 1, "Au 5d": 1, "the rest": 35}, "states_at_the_fermi_level_per_eV_per_atom_of_its_element": {"Sr 4d": 0.56, "Pt 5d": 0.058, "Au 5d": 0.027}}, "ground_state": {"method": "r²SCAN", "program": "our DFT code", "energy_above_hull_meV_per_atom": 17, "magnetic_order": "none"}, "notes_on_the_results": {"notes": ["Within 1.5 eV of the Fermi level the density of states, per eV and atom and averaged over about 0.1 eV, is highest (1.27) at +1.40 eV. Within 1.5 eV of the Fermi level it is lowest (0.29) at the lower end of that range."]}, "run_times": {"this_property": ["Our DFT code, r²SCAN single point with density of states, 2 runs (18 atoms, 100 k-points, 432-point k-mesh for the density of states): 2.3 to 3.0 min each on 16 vCPUs (Intel Xeon).", "Of these, the runs added for the analysis of the shells (methods run: r²SCAN) used 37 vCPU-minutes.", "Of these, the runs added for the analysis of the Fermi level (methods run: r²SCAN) used 47 vCPU-minutes.", "A calculation may also rest on runs that weren't added for it."]}}